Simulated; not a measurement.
{"formula": "ZnInGaO4", "space_group": "Cmcm", "property": "point defect", "of": {"defect": "Si on Ga's site"}, "method": {"name": "r²SCAN supercell at one k-point, searched from several starting structures in PBEsol, corrected for its size, and set against HSE06's band edges", "program": "VASP 6.6.1, with our DFT code for the band edges and the permittivity, and pydefect 0.10.1 for the correction", "known_error": "Twenty donors' levels were 0.15 eV from measured ones on average, but the seven deeper than 0.1 eV were 0.4 off and the worst 1.4; formation energies were 0.5 eV off for Schottky and Frenkel pairs, nearly all in halides, and a like calculation of neutral oxygen vacancies was 0.8 eV off."}, "notes": ["Charges from +1 to −1 were calculated, in a supercell of 84 atoms whose images lie 9.8 Å apart. There, at one mean-value k-point, away from Γ, VASP relaxed eight defect structures with PBEsol, and then, with r²SCAN, the best at each charge that the defect held. A relaxation stops, often at its first step in the second functional, once it is predicted to gain under 4 meV more in the first or 8 meV in the second, and that gain is counted. One that runs out of steps may have up to 50 meV left. The size correction (after Kumagai and Oba) uses a static permittivity of 9 to 23 by axis.", "The remaining notes are on the crystal's structure and ground state.", "The gap of an oxide of Zn, Cd, In or tetravalent Sn in r²SCAN is often half the real one."], "caution": "Some of these results are doubtful; see the notes after them.", "structure": {"cell": {"a": 5.797, "b": 8.96, "c": 6.419}, "sites": [["Zn", "4c", 0, 0.3383, 0.25], ["In", "4a", 0, 0, 0], ["Ga", "4c", 0, 0.6536, 0.25], ["O", "8f", 0, 0.2367, 0.5119], ["O", "8g", 0.2389, 0.5086, 0.25]], "relaxed_in": "r²SCAN", "starting_structure": "a calculated one from the Alexandria database"}, "values": {"host_band_gap_eV": 2.74, "stable_charges": [1, 0], "transition_levels": [{"charges": "+1/0", "above_valence_band_eV": 2.72, "below_conduction_band_eV": 0.02, "kind": "shallow donor"}], "formation_energy_with_fermi_level_at_valence_band_top_eV": {"+1": -2.73, "0": -0.01}, "formation_energy_with_fermi_level_in_mid_gap_eV": -1.36, "growth_for_these_energies": {"favours_the_defect": "most", "chemical_potentials_from_elements_at_0_K_eV": {"Si": -3.16, "Ga": -0.81}, "in_equilibrium_with": ["the phases into which the crystal would decompose, in its place", "solid In₂O₃ from the Materials Project", "solid ZnGa₂O₄ from the Materials Project", "solid InO from Alexandria", "solid Zn₂SiO₄ from the Materials Project"]}}, "ground_state": {"method": "r²SCAN", "program": "our DFT code", "energy_above_hull_meV_per_atom": 62, "magnetic_order": "none"}, "notes_on_the_results": {"notes": ["Aligned by the mean electrostatic potential, HSE06's valence-band top lies 0.87 eV below r²SCAN's, and its conduction-band bottom 0.28 eV above r²SCAN's, whose gap is 1.59 eV with the supercell's settings. Unless it is said below, a deep level stays put while those edges move, so its depth changes by that edge's shift.", "The level (+1/0) is shallow: no deeper state of its electron was found by a search that began in PBEsol, and a hydrogen-like model with a calculated band mass of 0.22 free-electron masses binds it by roughly 0.021 eV.", "At a charge of +1, it has 4 O at 1.63 to 1.68 Å, where Ga had 4 O at 1.82 to 1.90 Å.", "These energies put the crystal 62 meV per atom above its competing phases of other formulas, so it is taken as level with them, which narrows the chemical potentials' range or fixes them.", "At a charge of −1 the extra electrons spread widely from each of the search's usual starting structures that settled in PBEsol, whose conduction band lies too low. So four distorted starting structures were relaxed again at a k-point where that band lies 0.96 eV higher. None gave a settled structure with those electrons localised in the gap. A DX centre isn't ruled out.", "O₂ is taken as no richer than at 1000 K and 1 bar, and all else is at 0 K. With the Fermi level less than 2.73 eV above the valence-band top its energy is below zero, so it would form until it had pushed the Fermi level back. No growth is in equilibrium with so unstable a crystal. Its own atoms' chemical potentials are on average 0.06 eV higher than those that are used, and one element's may be several times that, which would shift the formation energies, but not the levels. When neutral it costs about nothing, so it mixes freely with the host.", "Only the nearest neighbours are listed, so longer bonds may be left out. HSE06 often makes so wide a gap too narrow, by a few tenths of an eV or, in the widest, by over 2 eV, so levels may lie further from one edge or both than is given, and one just inside the true gap may be missed. The edges' error also passes into the formation energies of charged states, and of those with a shallow or localised carrier.", "The remaining notes are on the crystal's structure and ground state.", "Another structure of this formula, one from the Materials Project in space group R3m, lies 40 meV per atom below the crystal."]}, "run_times": {"this_property": ["Our DFT code, r²SCAN single point (14 atoms, 60 k-points): 9 s on 4 vCPUs (AMD EPYC).", "Our DFT code, HSE06 single point (14 atoms, 64 k-points): 37 s on 16 vCPUs (AMD EPYC).", "Our DFT code, r²SCAN single point with band energies (14 atoms, 180 k-points, bands at 4 k-points): 11 s on 4 vCPUs (AMD EPYC).", "Our DFT code, r²SCAN DFPT Γ-point phonons, permittivity and Born charges with their ground state (14 atoms, 96 k-points, further k-points of its own for the field's response): 45 s on 16 vCPUs (AMD EPYC).", "pydefect, finite-size charge corrections, 7 runs: 3 to 4 s each on 4 vCPUs (AMD EPYC), summing to 22 s.", "Its runs, timed or not, include those on the perfect crystal, and any on an element, but not those behind its hull of competing phases."]}}